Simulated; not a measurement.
{"formula": "Y2AuZn", "space_group": "P4/mmm", "property": "electric field gradients and quadrupole couplings", "method": {"name": "r²SCAN", "program": "dft", "known_error": "These runs use's own PAW data, which differ from the ground state's."}, "notes": ["The gradients are for atoms at rest. Vzz is the tensor's principal value of largest size. A coupling is the size of eQVzz/h, for the isotope's tabulated quadrupole moment Q (Stone, IAEA, INDC(NDS)-0833, 2021).", "Spin–orbit coupling is left out, which can move the gradients at and beside Au. In our tests it moved some heavy elements' by next to nothing, and Bi's in Bi₂Se₃ by over half."], "caution": "Some of these results are doubtful; see the notes after them.", "values": {"sites": {"Y": {"Vzz_1e21_V_per_m2": 0.74, "asymmetry": 0.0}, "Au": {"Vzz_1e21_V_per_m2": -8.92, "asymmetry": 0.0, "Vzz_axis": "along c", "isotope": "197Au", "quadrupole_coupling_size_MHz": 118, "highest_NQR_line_MHz": 59.0}, "Zn": {"Vzz_1e21_V_per_m2": 2.42, "asymmetry": 0.0, "isotope": "67Zn", "quadrupole_coupling_size_MHz": 7.13, "highest_NQR_line_MHz": 2.14}}}, "structure": {"cell": {"a": 3.594, "c": 7.053}, "sites": [["Y", "2g", 0, 0, 0.2507], ["Au", "1c", 0.5, 0.5, 0], ["Zn", "1d", 0.5, 0.5, 0.5]], "relaxed_in": "r²SCAN", "starting_structure": "a calculated one from the Open Quantum Materials Database"}, "ground_state": {"method": "r²SCAN", "program": "dft", "energy_above_hull_meV_per_atom": 16, "magnetic_order": "none"}, "notes_on_the_results": {"notes": ["By Löwdin's projections in the DFT code, Au's d orbitals hold 9.59 electrons, and dxy + dx²−y² − (dxz + dyz)/2 − dz² is +0.01, with z along the axis of Vzz. These counts move charge from anions to cations, so they compare only between sites with like neighbours, and to about 0.03 electron. A positive imbalance makes Vzz more positive, but uneven p orbitals, which aren't counted, often outweigh it.", "The gradient at Au is less sure than the known error says. Those of linear gold(I) were 11 to 38% too small, and those of square-planar gold(III) up to 1.9 mm/s off, most of all where the measured one is near zero.", "At Y and Zn, a coarser mesh of k-points may change the gradient by up to a quarter, or by 0.04 × 10²¹ V/m² where it is small."]}, "run_times": {"this_property": ["r²SCAN single point with electric field gradients (4 atoms, 10,648 k-points): 2.0 min on 4 vCPUs (Intel Xeon).", "r²SCAN single point with electric field gradients on a coarser k-mesh as a check (4 atoms, 4,096 k-points): 21 s on 4 vCPUs (Intel Xeon).", "r²SCAN single point (4 atoms, 2,366 k-points): 17 s on 4 vCPUs (AMD EPYC).", "Together these used 10 vCPU-minutes."]}}